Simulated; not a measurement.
{"formula": "BiS2", "space_group": "C2/m", "property": "point defect", "of": {"defect": "P on S's site", "site": ["S", "4i", 0.4229, 0, 0.4653]}, "method": {"name": "r²SCAN+rVV10 supercell at one k-point, searched from several starting structures in PBEsol, corrected for its size, and set against HSE06's band edges", "program": "VASP 6.6.1, with our DFT code for the band edges and the permittivity, and pydefect 0.10.1 for the correction", "known_error": "Twenty-four acceptors' levels were 0.26 eV from measured ones on average, and mostly too deep; formation energies were 0.5 eV off for Schottky and Frenkel pairs, nearly all in halides, and a like calculation of neutral oxygen vacancies was 0.8 eV off."}, "notes": ["Charges from +3 to −1 were calculated, in a supercell of 48 atoms whose images lie 10.0 Å apart. There, at one mean-value k-point, away from Γ, VASP relaxed 18 defect structures with PBEsol, and then, with r²SCAN+rVV10, the best at each charge that the defect held. A relaxation stops, often at its first step in the second functional, once it is predicted to gain under 4 meV more in the first or 8 meV in the second, and that gain is counted. One that runs out of steps may have up to 50 meV left. The size correction (after Kumagai and Oba) uses a static permittivity of 18 to 112 by axis. Of three sites it is on the one that is lowest at a charge of −1, by 0.15 and 0.73 eV in PBEsol. Its other charges were started only there, and on another site its levels may differ. Of the four sites that S has, only three were calculated.", "Only the nearest neighbours are listed, so longer bonds may be left out.", "The remaining notes are on the crystal's structure and ground state.", "Without spin–orbit coupling, the gap in r²SCAN+rVV10 of a compound of Pb, Bi or Po can be far wider than the real one, as it is in PbTe and Bi₂Te₃.", "With spin–orbit coupling a gap in r²SCAN+rVV10 is usually too narrow, so it needn't be nearer the real one than the gap without."], "values": {"host_band_gap_eV": 1.69, "stable_charges": [3, 1, -1], "further_charges_may_be_stable": true, "transition_levels": [{"charges": "+3/+1", "above_valence_band_eV": 0.52, "below_conduction_band_eV": 1.17}, {"charges": "+1/-1", "above_valence_band_eV": 0.55, "below_conduction_band_eV": 1.14}], "formation_energy_with_fermi_level_at_valence_band_top_eV": {"+3": 0.52, "+2": 1.15, "+1": 1.56, "-1": 2.66}, "formation_energy_with_fermi_level_in_mid_gap_eV": 1.82, "growth_for_these_energies": {"favours_the_defect": "most", "chemical_potentials_from_elements_at_0_K_eV": {"P": -1.18, "S": 0.0}, "in_equilibrium_with": ["the phases into which the crystal would decompose, in its place", "elemental S", "solid Bi₂S₃ from the Materials Project", "solid BiPS₄ from the Materials Project"]}}, "structure": {"cell": {"a": 15.835, "b": 4.021, "c": 11.403, "beta": 127.46}, "sites": [["Bi", "4i", 0.1053, 0, 0.3844], ["Bi", "4i", 0.203, 0, 0.1047], ["S", "4i", 0.1565, 0, 0.8409], ["S", "4i", 0.2866, 0, 0.6509], ["S", "4i", 0.4229, 0, 0.4653], ["S", "4i", 0.4642, 0, 0.052]], "relaxed_in": "r²SCAN+rVV10", "starting_structure": "a calculated one from the Materials Project"}, "ground_state": {"method": "r²SCAN+rVV10", "program": "our DFT code", "energy_above_hull_meV_per_atom": 11, "magnetic_order": "none"}, "notes_on_the_results": {"notes": ["Aligned by the mean electrostatic potential, HSE06's valence-band top lies 0.27 eV below r²SCAN+rVV10's, and its conduction-band bottom 0.13 eV above r²SCAN+rVV10's, whose gap is 1.30 eV with the supercell's settings. These values leave out spin–orbit coupling, which narrows the ground state's gap by 0.40 eV. Unless it is said below, a deep level stays put while those edges move, so its depth changes by that edge's shift.", "The level (+3/+1) takes more than one electron at once (negative U), and there the charge +2 lies 0.10 eV higher. The level (+1/−1) is where those two charges cross, but the charge 0 may be stable between them, since the search for a trapped hole found only one that has at most a quarter of its orbital on any one atom, and whose depth this method can't give. The charge of +1 may not be stable at all, since the state at a charge of 0 may lie lower.", "At a charge of −1, it has 1 S at 2.09 Å, where S had 1 S at 2.06 Å. At a charge of +1, it has 2 S at 2.10 to 2.17 Å, where S had 1 S at 2.06 Å, and lies 0.8 Å off the site. At a charge of +3, it has 3 S at 2.07 to 2.17 Å, where S had 1 S at 2.06 Å, and lies 1.4 Å off the site.", "These energies put the crystal 11 meV per atom above its competing phases of other formulas, which is within the functional's error, so it is taken as level with them, which narrows the chemical potentials' range or fixes them.", "These further numbers aren't settled. A state at a charge of 0 isn't counted, since a carrier might trap itself more deeply. If it is counted, then by r²SCAN+rVV10's own states, at +3, +2, +1, 0 and −1, the metastable (0/−1) lies 0.34 eV above the valence-band top. At a charge of 0 the search for a trapped hole found one that is bound by 0.22 eV, but only 24% of it lies on its leading atom. The distortion that traps the hole costs 0.37 eV, so that its light would peak at 1.10 eV."]}, "run_times": {"this_property": ["Our DFT code, r²SCAN single point, 2 runs (12 atoms): 6 s (40 k-points) and 11 s (135 k-points) on 4 vCPUs.", "Our DFT code, r²SCAN single point with band energies, 3 runs (12 atoms, 40 k-points): from 6 s (bands at 63 k-points) to 8 s (bands at 87 k-points) on 16 vCPUs (AMD EPYC), summing to 21 s.", "Our DFT code, r²SCAN single point with band energies, 2 runs (12 atoms): 9 s (81 k-points, bands at 4 k-points) and 11 s (40 k-points, bands at 26 k-points) on 4 vCPUs (AMD EPYC).", "Our DFT code, HSE06 single point with band energies (12 atoms, 81 k-points, bands at 8 k-points): 4.2 min on 16 vCPUs (AMD EPYC).", "Our DFT code, r²SCAN DFPT Γ-point phonons, permittivity and Born charges with their ground state (12 atoms, 60 k-points, further k-points of its own for the field's response): 75 s on 16 vCPUs (AMD EPYC).", "Our DFT code, r²SCAN DFPT Γ-point phonons with their ground state (12 atoms, 240 k-points): 70 s on 16 vCPUs (AMD EPYC).", "pydefect, finite-size charge corrections, 25 runs: 2 to 3 s each on 4 vCPUs, summing to 59 s.", "Its runs, timed or not, include those on the perfect crystal, and any on an element, but not those behind its hull of competing phases."]}}